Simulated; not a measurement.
{"film": "amorphous SrTiO₃", "guest": "Li", "method": "Plane-wave PAW DFT in our DFT code, at Γ, in fixed periodic cells with one added atom of the guest. Many starts were proposed by a learned potential, and r²SCAN found every structure here, with a cutoff of 330 eV, coarse grids and a held total spin. Energies are single points at those structures, with a free spin and the program's search for lower electronic states, in r²SCAN, r²SCAN+rVV10 and PBEsol at 570 eV, and in HSE06 and DD-PBE0 at 510 eV. (The cutoffs are smooth, and the program's warnings quote their upper ends, 10% higher.) Another method may prefer another site, spin or path than r²SCAN's. DD-PBE0 is PBE0 with 1/ε∞ of exact exchange, here 0.26. A full shell with a wide gap was tested for a magnetic state only in r²SCAN. There is no spin–orbit coupling, and no thermal or zero-point term. A cell's highest filled and lowest empty Kohn–Sham levels are given where they lie at the guest, shifted for its images, which can put them outside the gap.", "cells": "The film is modelled by 6 periodic cells, with no surface, which were chosen from 8 for a low energy and a wide gap. First the learned potential PET-MAD-S 1.6 quenched them from the melt at a median rate of about 60 K/ps, with springs to keep hot anions from pairing. r²SCAN, in an earlier build of our DFT code, then aged each by keeping whichever of over 100 local disturbances lowered it, and r²SCAN+rVV10 relaxed it to zero stress. This record uses 2 of them.", "check_against_measurements": "We found no measured energy of solution or charge level to check these against. Ten ions' bonds in silica, two silicate glasses and As₂Se₃ were a mean of 3.7% from those in X-ray absorption, and mostly too long, which missed our mark of 3%. The measured ions have compensating charges nearby, which these lack, and six are in a glass of another composition.", "known_errors": "Cells scatter by a median 0.14 eV, and in 10 trials another seed's first search moved the stablest energy by a mean of 0.15 eV (each about 6% of a typical one), and at worst by 0.65 eV. In cells four times as large, 9 energies at charge +1 moved by a mean of 0.02 eV (about 1%), 16 at +2 by 0.10 eV (2%), and 10 at higher charges by 0.25 eV (5%), and at worst by 0.53 eV. About a tenth of charged sites have a potential that is centred away from the guest, and can be further off. VASP's r²SCAN, at the same structures, differed from 21 energies of solution by a mean of 0.04 eV (1.5%). A search twice as hard found a site over 0.1 eV lower for 16 of 81 charges, and ended that much higher for 3. Real films have rarer and deeper sites, and other defects, than a few small cells do, and their density may differ.", "film_alone": {"atoms_in_a_cell": {"O": 63, "Sr": 21, "Ti": 21}, "density_g_per_cm3": 4.22, "r²SCAN_permittivity_at_Γ_as_a_median_of_three_cells": {"static": 15.32, "optical": 3.8}, "gap_at_Γ_eV": {"r²SCAN": 3.57, "r²SCAN+rVV10": 3.56, "PBEsol": 3.17, "HSE06": 4.8, "DD-PBE0": 5.67}}, "definitions": "An energy of solution is that of moving one atom from its own crystal (bcc Li, relaxed in each semilocal method on a dense mesh), or from the vacuum, to the lowest site found in a cell. Any electrons go to or from the middle of that method's gap. A real contact sets another Fermi level, and each eV higher adds the charge × 1 eV, so a negative energy needn't mean that the metal dissolves. A charge is the whole cell's, and needn't be the guest's oxidation state. Its images are corrected by Kumagai and Oba's scheme. Charges from 0 to +1 were tried. A learned potential relaxed over 100 starts in a cell, in its voids and its bonds, and at each charge r²SCAN relaxed the lowest few and some others. The guest replaces no atom, so a slow reaction with the film could end lower. A charge has values only if r²SCAN leaves no loose electron, hole or spin in the film in at least half of the cells, though the film's own bonds may take up or give a pair of electrons. A level under 0 or over the gap lies in a band. Two of the film's atoms count as bonded up to 0.33 Å over their covalent radii's sum, unless both are Si, Ge, B or P and they share two or more N, O or C neighbours. A bond is listed as broken or made only if their distance also changes by over 0.5 Å, and a metal's contacts with metals, Si or Ge aren't listed.", "stablest_charge_at_mid-gap": {"r²SCAN": "+1", "r²SCAN+rVV10": "+1", "PBEsol": "+1", "HSE06": "+1", "DD-PBE0": "+1"}, "its_mean_energy_of_solution_eV": {"from_its_crystal": {"r²SCAN": -2.54, "r²SCAN+rVV10": -2.59, "PBEsol": -2.4}, "from_the_free_atom": {"r²SCAN": -4.12, "r²SCAN+rVV10": -4.21, "PBEsol": -4.08, "HSE06": -4.14, "DD-PBE0": -4.16}}, "references'_moments_μB": {"the_free_atom": 1.0}, "methods_agree_on": {"the_sign_from_its_crystal": true, "the_sign_from_the_free_atom": true}, "by_charge": {"+1": {"mean_from_its_crystal_eV": {"r²SCAN": -2.54, "r²SCAN+rVV10": -2.59, "PBEsol": -2.4}, "mean_from_the_free_atom_eV": {"r²SCAN": -4.12, "r²SCAN+rVV10": -4.21, "PBEsol": -4.08, "HSE06": -4.14, "DD-PBE0": -4.16}, "r²SCAN_lowest_sites": {"cell 1": {"from_its_crystal_eV": -2.43, "charge_correction_in_that_eV": 0.09, "film's_bonds_changed": {"broken": {"Sr–O": 1}, "made": {"Sr–O": 1}}, "neighbours_Å": "O 1.85, O 2.00, O 2.04, O 2.11, Sr 2.85", "guest's_Bader_charge_e": 0.89, "cell's_moment_μB": 0, "atoms_within_3.6_Å_of_the_guest_xyz": "O 1.15 -0.84 1.19; O 0.49 1.56 -1.16; O -0.59 -1.36 -1.40; O -1.13 0.57 1.69; Ti 0.19 -0.43 2.67; Sr -1.69 2.28 0.19; Ti -2.03 -0.50 -2.13; Sr 1.08 -0.32 -2.89; Sr 1.53 -2.78 -0.22; O -2.99 0.53 -1.00; Ti 2.04 2.54 -0.73; O 1.70 2.91 0.96"}, "cell 2": {"from_its_crystal_eV": -2.65, "charge_correction_in_that_eV": 0.1, "film's_bonds_changed": "none", "neighbours_Å": "O 1.84, O 1.95, O 2.01, O 2.28, O 2.39", "guest's_Bader_charge_e": 0.89, "cell's_moment_μB": 0, "atoms_within_3.6_Å_of_the_guest_xyz": "O 0.44 -1.32 -1.21; O -1.37 -0.92 1.04; O 1.45 -0.35 1.35; O 0.55 1.38 -1.73; O -0.68 1.50 1.73; Ti 0.05 -0.63 2.51; Ti 0.97 -0.25 -2.57; Ti -2.34 0.63 1.68; Sr -0.51 3.23 0.03; O -2.97 1.48 0.08; Sr 3.46 0.02 -0.16; Sr -1.24 -3.32 0.55"}}}}, "charges_with_no_value": {"0": "In r²SCAN an electron lies in the film, away from the guest, in most or all of the cells."}, "run_times": ["the guest's starting places, by geometry alone, 2 runs: 11 to 21 s each on 4 vCPUs (Intel Xeon).", "relaxations with a learned potential, and not DFT, 8 runs (106 atoms): 6 to 17 s each on one shared H100.", "relaxations at each charge, in r²SCAN at the searches' cutoff, in our DFT code, 2 runs (106 atoms): 599 to 642 s each on 8 vCPUs (AMD EPYC).", "single points in r²SCAN, then r²SCAN+rVV10, then PBEsol, with the search for lower states, in our DFT code, 4 runs (105 to 106 atoms): 105 to 145 s each on 8 vCPUs (AMD EPYC).", "single points in HSE06, then DD-PBE0, with the search for lower states, in our DFT code, 2 runs (105 atoms): 17 to 21 s each on one H200.", "single points in HSE06, then DD-PBE0, with the search for lower states, in our DFT code, 2 runs (106 atoms): 16 to 19 s each on one H100.", "relaxations of the film with the guest taken out, in r²SCAN at the searches' cutoff, in our DFT code, 2 runs (105 atoms): 70 to 97 s each on 4 vCPUs (AMD EPYC).", "the free atom in r²SCAN, in our DFT code (1 atoms): 29 s on 8 vCPUs (AMD EPYC).", "the free atom in r²SCAN+rVV10, in our DFT code (1 atoms): 35 s on 8 vCPUs (AMD EPYC).", "the free atom in PBEsol, in our DFT code (1 atoms): 17 s on 8 vCPUs (AMD EPYC).", "the free atom in HSE06, in our DFT code (1 atoms): 22 s on 8 vCPUs (AMD EPYC).", "the free atom in DD-PBE0, in our DFT code (1 atoms): 49 s on 8 vCPUs (AMD EPYC).", "the guest's own crystal, relaxed in r²SCAN, in our DFT code (1 atoms): 8 s on 8 vCPUs (AMD EPYC).", "the guest's own crystal, relaxed in r²SCAN+rVV10, in our DFT code (1 atoms): 10 s on 8 vCPUs (AMD EPYC).", "the guest's own crystal, relaxed in PBEsol, in our DFT code (1 atoms): 7 s on 8 vCPUs (AMD EPYC)."]}